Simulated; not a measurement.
{"formula": "BaPbF6", "space_group": "R-3", "property": "point defect", "of": {"defect": "S on F's site"}, "method": {"name": "HSE06 supercell at one k-point, with the atoms held where r²SCAN left them after a search in PBEsol, and corrected for its size", "program": "VASP 6.6.1, with our DFT code for the band gap and the permittivities, and pydefect 0.10.1 for the correction"}, "notes": ["Charges from +3 to −1 were calculated, in a supercell of 64 atoms whose images lie 10.0 Å apart. There, at one mean-value k-point, away from Γ, VASP relaxed 15 defect structures with PBEsol, and then, with r²SCAN, the best at each charge that the defect held. A relaxation stops, often at its first step in the second functional, once it is predicted to gain under 4 meV more in the first or 8 meV in the second, and that gain is counted. One that runs out of steps may have up to 50 meV left. The size correction (after Kumagai and Oba) uses a static permittivity of 9.2 to 9.9 by axis.", "The remaining notes are on the crystal's structure and ground state.", "The gap of a halide in r²SCAN is typically 25 to 35% too narrow, by our tests."], "caution": "Some of these results are doubtful; see the notes after them.", "structure": {"cell": {"a": 7.449, "c": 7.517}, "sites": [["Ba", "3a", 0, 0, 0], ["Pb", "3b", 0, 0, 0.5], ["F", "18f", 0.059, 0.2379, 0.6768]], "relaxed_in": "r²SCAN", "starting_structure": "a calculated one from the Materials Cloud three-dimensional crystals database, as copied in the data set Massive Atomic Diversity"}, "values": {"host_band_gap_eV": 5.36, "stable_charges": [3, 2, 1, 0, -1], "further_charges_may_be_stable": true, "transition_levels": [{"charges": "+3/+2", "above_valence_band_eV": 2.81, "below_conduction_band_eV": 2.55}, {"charges": "+2/+1", "above_valence_band_eV": 3.17, "below_conduction_band_eV": 2.19}, {"charges": "+1/0", "above_valence_band_eV": 3.64, "below_conduction_band_eV": 1.73}, {"charges": "0/-1", "above_valence_band_eV": 4.13, "below_conduction_band_eV": 1.23}]}, "ground_state": {"method": "r²SCAN", "program": "our DFT code", "energy_above_hull_meV_per_atom": 0, "magnetic_order": "none"}, "notes_on_the_results": {"notes": ["VASP then ran HSE06 on five of the defect's structures and on the perfect cell, with the atoms held. Those are the states that were stable in r²SCAN or might become so, and the hybrid hasn't tested any other charge. The valence-band top is the perfect cell's highest level, moved by r²SCAN's step from its k-point to the true top, and the gap of 5.4 eV is HSE06's by our DFT code. These values leave out spin–orbit coupling, which widens the ground state's gap by 0.02 eV.", "As the Fermi level rises through the gap, the defect's charge goes from +3 to +2, then +1, then 0, then −1. (+3/+2) lies 2.81 eV above the valence-band top and 2.55 eV below the conduction-band bottom. (+2/+1) lies 3.17 eV above the valence-band top and 2.19 eV below the conduction-band bottom. (+1/0) lies 3.64 eV above the valence-band top and 1.73 eV below the conduction-band bottom. (0/−1) lies 4.13 eV above the valence-band top and 1.23 eV below the conduction-band bottom.", "Counting from the valence-band top, the study from r²SCAN's energies, in the same gap, has (+3/+2) at 2.69 eV; (+2/+1) at 3.33 eV; (+1/0) at 3.37 eV; (0/−1) at 4.11 eV.", "At a charge of −1, it has 2 Pb at 2.42 to 2.66 Å, 4 F at 2.78 to 2.94 Å and 2 Ba at 3.06 Å, where F had 1 Pb at 2.08 Å, 2 Ba at 2.80 to 2.91 Å and 3 F at 2.80 to 2.98 Å, and lies 0.6 Å off the site. At a charge of 0, with one unpaired electron and 81% of the atoms' spin on one S, it has 1 Pb at 2.38 Å, 4 F at 2.68 to 2.86 Å and 2 Ba at 3.05 to 3.11 Å, where F had 1 Pb at 2.08 Å, 2 Ba at 2.80 to 2.91 Å and 4 F at 2.80 to 2.98 Å. At a charge of +1, it has 1 F at 1.79 Å and 1 Ba at 2.95 Å, where F had 1 Pb at 2.08 Å and 2 Ba at 2.80 to 2.91 Å (of which 1 Ba is now 3.26 Å away and 1 Pb is now 2.51 Å away), and lies 0.7 Å off the site, and 2 F atoms have moved 0.6 to 0.8 Å towards the defect's site. At a charge of +2, with one unpaired electron and 78% of the atoms' spin on one Pb, one S and two F, it has 3 F at 1.61 to 1.91 Å, where F had 1 Pb at 2.08 Å and 2 Ba at 2.80 to 2.91 Å (of which 2 Ba are now 3.23 to 4.04 Å away and 1 Pb is now 2.88 Å away), and lies 1.5 Å off the site, and 2 Pb atoms have moved 0.9 to 1.0 Å off their sites. At a charge of +3, it has 3 F at 1.60 to 1.74 Å, where F had 1 Pb at 2.08 Å and 2 Ba at 2.80 to 2.91 Å (of which 2 Ba are now 3.20 to 3.99 Å away and 1 Pb is now 2.69 Å away), and lies 1.3 Å off the site, and 2 Pb atoms have moved 0.9 to 1.2 Å off their sites.", "At a charge of +1, HSE06 leaves a force of 0.8 eV/Å, net of any in the perfect cell, on an atom, so that state might gain up to some tenths of an eV by relaxing.", "At a charge of +3 at least one starting structure didn't settle, or rearranged the whole cell, and is left out.", "No charge more positive than +3 was calculated, though it may reach one, so a level may be missing. Only the nearest neighbours are listed, so longer bonds may be left out.", "In the study in r²SCAN, the last electron at a charge of −1 is bound hardly more deeply, if at all, than one that traps itself in the perfect crystal, which gains 1.15 eV with its self-interaction avoided. So it may belong or pass to the host, and that charge may not be stable. In such a compound of Pb, HSE06's gap may be too wide as well as too narrow, and the levels' depths err with it."], "on_the_method": {"known_error": "Only two deep acceptors' levels were checked, which were 0.06 and 0.13 eV deeper than measured."}}, "run_times": {"this_property": ["Our DFT code, r²SCAN single point (8 atoms, 81 k-points): 6 s on 4 vCPUs (AMD EPYC).", "Our DFT code, HSE06 single point with band energies (8 atoms, 54 k-points, bands at 2 k-points): 19 s on 16 vCPUs (AMD EPYC).", "Our DFT code, r²SCAN single point with band energies (8 atoms, 160 k-points, bands at 4 k-points): 8 s on 4 vCPUs (AMD EPYC).", "Our DFT code, r²SCAN DFPT Γ-point phonons, permittivity and Born charges with their ground state (8 atoms, 81 k-points, further k-points of its own for the field's response): 16 s on 16 vCPUs (AMD EPYC).", "pydefect, finite-size charge corrections, 20 runs: 2 to 3 s each on 4 vCPUs, summing to 42 s.", "Its runs, timed or not, include those on the perfect crystal, and the semilocal search for the defect's structures."]}}